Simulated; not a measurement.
{"formula": "Be5Te3Se2", "space_group": "I-4m2", "property": "infrared spectrum", "method": {"name": "r²SCAN, from the harmonic vibrations at Γ and the Born charges", "program": "dft", "known_error": "In our tests of r²SCAN on 200 measured infrared and Raman lines of 41 crystals, half of the frequencies were within 1.6% and nine in ten within 7%, soft ones worst, but no intensity was compared with a measurement."}, "notes": ["By symmetry, the optical modes are 4A1, seen in Raman spectra alone; and 5B2 + 9E, seen in both Raman and infrared spectra.", "Only a few kinds of bond are examined in naming a mode's motion, so it may also stretch others.", "The lines are at their harmonic, transverse frequencies. Stability away from Γ wasn't calculated. Intensities are areas, averaged over directions and for a mole of the formula as it's written. A relative one has the largest as 100, and is null where symmetry forbids the line. Brackets give the direction of the field that is absorbed. Only the main shares of the kinetic energy are given.", "The values leave out spin–orbit coupling.", "The remaining notes are on the crystal's structure and ground state.", "The gap in r²SCAN is typically 20 to 30% too narrow, by our tests.", "With spin–orbit coupling a gap in r²SCAN is usually too narrow, so it needn't be nearer the real one than the gap without."], "values": {"infrared_active_lines": 14, "strongest_line_cm-1": 479, "its_intensity_km_per_mol": 1775, "total_intensity_km_per_mol": 4234, "highest_polar_longitudinal_frequency_cm-1": 553, "lines": [{"frequency_cm-1": 72, "symmetry": "E (⊥ c)", "relative_intensity": 0, "raman_active": true, "kinetic_energy": "Te 86%"}, {"frequency_cm-1": 77, "symmetry": "E (⊥ c)", "relative_intensity": 0, "raman_active": true, "kinetic_energy": "Te 55%, Se 38%"}, {"frequency_cm-1": 103, "symmetry": "E (⊥ c)", "relative_intensity": 0, "raman_active": true, "kinetic_energy": "Te 69%, Se 25%"}, {"frequency_cm-1": 105, "symmetry": "A1", "relative_intensity": null, "raman_active": true, "kinetic_energy": "Te 82%"}, {"frequency_cm-1": 114, "symmetry": "B2 (∥ c)", "relative_intensity": 0, "raman_active": true, "kinetic_energy": "Se 51%, Te 44%"}, {"frequency_cm-1": 133, "symmetry": "E (⊥ c)", "relative_intensity": 0, "raman_active": true, "kinetic_energy": "Se 84%"}, {"frequency_cm-1": 164, "symmetry": "B2 (∥ c)", "relative_intensity": 0, "raman_active": true, "kinetic_energy": "Te 84%, Se 15%"}, {"frequency_cm-1": 187, "symmetry": "A1", "relative_intensity": null, "raman_active": true, "kinetic_energy": "Se 84%"}, {"frequency_cm-1": 386, "symmetry": "E (⊥ c)", "relative_intensity": 0, "raman_active": true, "kinetic_energy": "Be 92%", "motion": "stretches Be–Se"}, {"frequency_cm-1": 408, "symmetry": "E (⊥ c)", "relative_intensity": 55, "raman_active": true, "kinetic_energy": "Be 91%", "motion": "stretches Be–Se"}, {"frequency_cm-1": 445, "symmetry": "E (⊥ c)", "relative_intensity": 3, "raman_active": true, "kinetic_energy": "Be 95%", "motion": "stretches Be–Te"}, {"frequency_cm-1": 461, "symmetry": "E (⊥ c)", "relative_intensity": 0, "raman_active": true, "kinetic_energy": "Be 94%", "motion": "stretches Be–Te"}, {"frequency_cm-1": 468, "symmetry": "B2 (∥ c)", "relative_intensity": 79, "raman_active": true, "kinetic_energy": "Be 92%", "motion": "stretches Be–Te and Be–Se"}, {"frequency_cm-1": 479, "symmetry": "E (⊥ c)", "relative_intensity": 100, "raman_active": true, "kinetic_energy": "Be 94%", "motion": "stretches Be–Te"}, {"frequency_cm-1": 534, "symmetry": "A1", "relative_intensity": null, "raman_active": true, "kinetic_energy": "Be 95%", "motion": "stretches Be–Te"}, {"frequency_cm-1": 534, "symmetry": "B2 (∥ c)", "relative_intensity": 0, "raman_active": true, "kinetic_energy": "Be 95%", "motion": "stretches Be–Te and Be–Se"}, {"frequency_cm-1": 553, "symmetry": "B2 (∥ c)", "relative_intensity": 0, "raman_active": true, "kinetic_energy": "Be 99%", "motion": "stretches Be–Te and Be–Se"}, {"frequency_cm-1": 561, "symmetry": "A1", "relative_intensity": null, "raman_active": true, "kinetic_energy": "Be 99%", "motion": "stretches Be–Te"}]}, "structure": {"cell": {"a": 3.871, "c": 27.197}, "sites": [["Be", "2a", 0, 0, 0], ["Be", "4e", 0, 0, 0.1968], ["Be", "4e", 0, 0, 0.4098], ["Te", "2c", 0, 0.5, 0.25], ["Te", "4f", 0, 0.5, 0.6437], ["Se", "4f", 0, 0.5, 0.0451]], "relaxed_in": "r²SCAN", "starting_structure": "a calculated one, made by putting other elements into a structure from the Materials Project or the Crystallography Open Database and relaxing it with the learned potential PET-OMat"}, "ground_state": {"method": "r²SCAN", "program": "dft", "energy_above_hull_meV_per_atom": 34, "magnetic_order": "none"}, "notes_on_the_results": {"notes": ["The Born charges, as means over directions and each element's atoms, are 1.53 for Be, −1.31 for Te and −1.85 for Se. A line's dipole needn't follow from the mean Born charges, since their principal values run from 1.27 to 1.88 for Be."]}, "run_times": {"this_property": ["r²SCAN DFPT Γ-point phonons, permittivity and Born charges with their ground state (10 atoms, 81 k-points, further k-points of its own for the field's response): 34 s on 16 vCPUs (AMD EPYC)."]}}